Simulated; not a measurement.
{"formula": "Zr3Pd2", "space_group": "P4/mbm", "property": "orbital make-up of the electronic states", "method": {"name": "r²SCAN, with Löwdin's projections of the states", "program": "our DFT code", "known_error": "In our tests on 61 crystals, our DFT code and VASP agreed within 0.05 eV on a centre and 1 point on a share nine times in ten, but another choice of orbitals often changes a share by 10 to 60% of itself, and typically moves a centre by 0.1 eV, or by 0.3 for an early metal's d and 0.7 for a metal's p."}, "notes": ["Our DFT code projects the states on free atoms' orbitals, made orthogonal by Löwdin's method, and our own script averages over energy, so counts and shares are approximate.", "A shell's centre is the mean energy of the middle 80% of its filled states, over all its element's atoms, and its marks are the means around their 10% and 90% points. Its count includes its share of the bonds, so a formally empty shell has one too.", "Energies are from the Fermi level, and states are counted down to −12 eV, or −17 for Zr 4d. A shell may have gaps between its marks, so its centre is a mean and needn't be a level. Weight in a distant band can pull a mark far out, and the centre too.", "Densities of states are of both spins, and are converged to about 5%, except beside narrow peaks and in dips. Those at the Fermi level are averaged over about 0.1 eV, so beside a steep edge they take in its tail.", "The rest of the states lies in shells that aren't named, such as most elements' outer s, or in no orbital, as between the atoms. Most metals' empty p shells aren't projected on, so their neighbours' counts and shares take in part of that weight."], "values": {"filled_shells": {"Zr 4d": {"electrons_per_atom": 3.0, "centre_eV": -1.86, "lower_mark_eV": -4.6, "upper_mark_eV": -0.3}, "Pd 4d": {"electrons_per_atom": 9.1, "centre_eV": -3.95, "lower_mark_eV": -4.9, "upper_mark_eV": -2.7}}, "states_at_the_fermi_level_per_eV_per_atom": 0.89, "mean_states_per_eV_per_atom_in_ranges_from_the_fermi_level": {"−1.5 to 0 eV": 0.85, "−0.3 to 0 eV": 0.87, "0 to 0.3 eV": 0.93, "0 to 1.5 eV": 1.12}, "shares_at_the_fermi_level_percent": {"Zr 4d": 73, "Pd 4d": 8, "the rest": 19}, "states_at_the_fermi_level_per_eV_per_atom_of_its_element": {"Zr 4d": 1.09, "Pd 4d": 0.17}}, "structure": {"cell": {"a": 7.707, "c": 3.335}, "sites": [["Zr", "2a", 0, 0, 0], ["Zr", "4h", 0.1702, 0.6702, 0.5], ["Pd", "4g", 0.3726, 0.8726, 0]], "relaxed_in": "r²SCAN", "starting_structure": "a calculated one from the Alexandria database"}, "ground_state": {"method": "r²SCAN", "program": "our DFT code", "energy_above_hull_meV_per_atom": 55, "magnetic_order": "none"}, "notes_on_the_results": {"notes": ["Within 1.5 eV of the Fermi level the density of states, per eV and atom and averaged over about 0.1 eV, is highest (1.35) at +0.40 eV. Within 1.5 eV of the Fermi level it is lowest (0.48) at the lower end of that range."]}, "run_times": {"this_property": ["Our DFT code, r²SCAN single point with density of states (10 atoms, 275 k-points, 1,620-point k-mesh for the density of states): 20 s on 16 vCPUs (AMD EPYC)."]}}